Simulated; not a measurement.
{"formula": "Gd4GaSbS9", "space_group": "Aea2", "property": "Bader charges", "method": {"name": "r²SCAN, with Bader's analysis of the density", "program": "our DFT code", "known_error": "In our tests on over 100 crystals, our DFT code's and VASP's mean charges of an element differed by 0.01 e in the median, and by about 0.3 e at most, in perchlorates, where our DFT code's match a calculation with all the electrons."}, "notes": ["Sites are numbered by element in the order of the structure's list, and are given only where an element's atoms differ by 0.05 e or more.", "A Bader charge is not an oxidation state: in a salt it's usually smaller, and in an alloy it also counts how the atoms share the space.", "Our own script averages the atoms' charges, and gives any maximum of the density on a bond between two like atoms of a non-metal or metalloid to those atoms.", "The values leave out spin–orbit coupling.", "The remaining notes are on the crystal's structure and ground state.", "The gap in r²SCAN is typically 20 to 30% too narrow, by our tests.", "r²SCAN can choose the wrong magnetic order, or give one to a crystal that really has none."], "caution": "The crystal's structure or ground state is in some doubt; see the notes after the results.", "structure": {"cell": {"a": 13.603, "b": 13.979, "c": 14.227}, "sites": [["Gd", "8b", 0.0995, 0.1719, 0], ["Gd", "8b", 0.1041, 0.1102, 0.4509], ["Gd", "8b", 0.185, 0.1661, 0.718], ["Gd", "8b", 0.1878, 0.3906, 0.4909], ["Ga", "8b", 0.0909, 0.3951, 0.227], ["Sb", "8b", 0.1141, 0.4213, 0.7633], ["S", "4a", 0, 0, 0.0069], ["S", "4a", 0, 0, 0.6359], ["S", "8b", 0.011, 0.1925, 0.8198], ["S", "8b", 0.0697, 0.2536, 0.5747], ["S", "8b", 0.0812, 0.0936, 0.2543], ["S", "8b", 0.0997, 0.4097, 0.935], ["S", "8b", 0.1882, 0.3019, 0.1324], ["S", "8b", 0.1977, 0.4865, 0.3143], ["S", "8b", 0.2451, 0.2326, 0.3861], ["S", "8b", 0.247, 0.0581, 0.0702]], "relaxed_in": "r²SCAN", "starting_structure": "a measured one from the Crystallography Open Database"}, "values": {"mean_charges_e": {"Gd": 1.95, "Ga": 1.34, "Sb": 1.23, "S": -1.15}, "charges_of_unlike_sites_e": {"S1": -1.29, "S2": -1.04, "S3": -1.13, "S4": -1.28, "S5": -0.94, "S6": -1.08, "S7": -1.15, "S8": -1.1, "S9": -1.26, "S10": -1.27}, "mean_basin_volumes_Å3": {"Gd": 16.6, "Ga": 12.1, "Sb": 22.0, "S": 26.4}}, "ground_state": {"method": "r²SCAN", "program": "our DFT code", "energy_above_hull_meV_per_atom": 0, "magnetic_order": "antiferromagnetic", "kind_of_order_is_decided_in_this_method": false}, "notes_on_the_results": {"notes": ["The remaining notes are on the crystal's structure and ground state.", "The magnetic order is undecided, since the lowest states are too close to rank with confidence."]}, "run_times": {"this_property": ["Our DFT code, r²SCAN single point with Bader charges (60 atoms, 32 k-points, spin-polarised): 16 min on 16 vCPUs (AMD EPYC)."]}}